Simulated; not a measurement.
{"formula": "TeO2", "space_group": "P4_12_12", "property": "relaxed structure and ground state", "method": {"name": "B3LYP", "program": "dft", "in_general": "The crystal is relaxed with density functional theory in a plane-wave PAW code, using B3LYP, a hybrid functional that was fitted to molecules, with a fifth of exact exchange, with spin. DFT starts from a learned potential's guess (PET-MAD or PET-OMat) where that lies near the starting structure, and from the starting structure too where the guess goes far. A few collinear magnetic orders are tried wherever a moment survives, and the relaxation keeps the starting symmetry unless such an order lowers it. All this is at 0 K, for perfectly ordered crystals, without zero-point energy, spin–orbit coupling, a Hubbard U or long-range dispersion forces. Here r²SCAN relaxes each crystal first and searches its magnetic orders. B3LYP then relaxes it again on a coarser k-mesh, and its energy is corrected to the usual mesh by the change that r²SCAN shows between the two. In HSE06, where we tested it, that leaves an error of about 2 meV per atom in an insulator, and up to 20 in a metal. Where both functionals give a crystal no moments and a gap of over 0.15 eV, and r²SCAN shows that the coarser mesh displaces its structure, that is corrected in the same way."}, "structure": {"cell": {"a": 5.009, "c": 7.829}, "sites": [["Te", "4a", 0.0429, 0.0429, 0], ["O", "8b", 0.1471, 0.2648, 0.1815]], "relaxed_in": "B3LYP", "starting_structure": "a measured one from the Crystallography Open Database", "before_relaxation": {"space_group": "P4_12_12", "cell": {"a": 4.808, "c": 7.612}, "sites": [["Te", "4a", 0.0268, 0.0268, 0], ["O", "8b", 0.1386, 0.2576, 0.1862]]}}, "values": {"volume_Å3_per_atom": 16.37, "density_g_per_cm3": 5.4, "formation_energy_eV_per_atom": -0.942, "band_gap_eV": 4.38, "least_direct_gap_eV": 4.47, "magnetic_order": "none"}, "measured": ["Measured at an unlisted temperature: a = 4.808 Å and c = 7.612 Å (Journal of Physics C 21, 4611, 1988; COD 1530871). The relaxed volume is 11.6% larger. In the measured cell, the relaxed fractional coordinates put every atom within 0.11 Å of its measured place."], "notes_on_the_results": {"notes": ["Relaxed TeO₂: space group P4_12_12, 12 atoms in the primitive cell, 16.37 Å³ per atom, 5.40 g/cm³", "Neighbours: Te has 4 O (2 at 1.88 and 2 at 2.15 Å, the nearest two 104° apart). O has 2 Te at 1.88 and 2.15 Å (140° apart).", "Formation energy: −0.942 eV per atom, from trigonal Te (space group P3_121) and O₂ molecules.", "Magnetism: no moments.", "r²SCAN had relaxed the crystal to 15.06 Å³ per atom.", "Band gap (B3LYP): 4.38 eV, indirect, from a point near k = (0.17, 0.08, 0) to a point near k = (0.25, 0.25, 0). At their nearest, the two edges' k-points lie 0.23 Å⁻¹ apart. The least direct gap is 4.47 eV, at a point near k = (0.21, 0.21, 0). On this structure r²SCAN's gap is 3.25 eV, and its least direct gap is 3.33 eV. Here k is in the reciprocal axes of the conventional cell."]}, "run_times": {"this_calculation": ["r²SCAN single point, 4 runs (12 atoms): from 4 s (18 k-points) to 27 s (75 k-points, spin-polarised) on 4 vCPUs, summing to 48 s.", "r²SCAN relaxation (12 atoms, 75 k-points, 5 steps): 32 s on 4 vCPUs (Intel Xeon).", "B3LYP relaxation (12 atoms, 18 k-points, 9 steps): 1.9 min on 16 vCPUs (AMD EPYC).", "r²SCAN single point with band energies, 2 runs (12 atoms, 75 k-points): 8 s (bands at 15 k-points) and 13 s (bands at 39 k-points) on 4 vCPUs (AMD EPYC).", "B3LYP single point with band energies (12 atoms, 32 k-points, bands at 2 k-points): 28 s on 16 vCPUs (Intel Xeon).", "Together these used 45 vCPU-minutes."]}}